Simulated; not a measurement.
{"formula": "AgCu4(AsO4)3", "space_group": "C2/c", "property": "altermagnetism and spin splitting", "method": {"name": "r²SCAN+U (U = 3 eV on Cu)", "program": "dft", "known_error": "Its classing of a given order agreed with a second analysis for all 137 antiferromagnets in our tests, so it is as sure as the calculated order and structure."}, "notes": ["In the calculated order, spins are opposed in all of the Cu1–Cu2 pairs at 2.98 Å and in none of the Cu3–Cu3 pairs at 3.37 Å. An element's sites are numbered as they come in the structure. The real crystal's pattern can be another.", "The remaining notes are on the crystal's structure and ground state.", "In our tests on ten oxides and oxychlorides of divalent Cu, the gap in r²SCAN with a U missed measured ones by 0.4 eV on average, and was from 1.0 too narrow to 0.4 too wide.", "r²SCAN+U can choose the wrong magnetic order, or give one to a crystal that really has none.", "Where Cu is beyond divalent, the gap and the moments can be false: r²SCAN with a U gave both to LaCuO₃, whose films are paramagnetic metals (Wang et al., arXiv:2504.07369, 2025)."], "structure": {"cell": {"a": 12.079, "b": 12.448, "c": 7.308, "beta": 118.09}, "sites": [["Ag", "4e", 0, 0.0113, 0.25], ["Cu", "4e", 0, 0.4955, 0.25], ["Cu", "4e", 0, 0.7351, 0.25], ["Cu", "8f", 0.2203, 0.1571, 0.6384], ["As", "4e", 0, 0.2767, 0.25], ["As", "8f", 0.2276, 0.1185, 0.1202], ["O", "8f", 0.044, 0.2033, 0.4657], ["O", "8f", 0.1033, 0.3768, 0.2582], ["O", "8f", 0.1175, 0.3887, 0.8251], ["O", "8f", 0.1459, 0.1684, 0.8774], ["O", "8f", 0.1686, 0.0048, 0.6175], ["O", "8f", 0.2215, 0.1929, 0.3074]], "relaxed_in": "r²SCAN+U (U = 3 eV on Cu)", "starting_structure": "a measured one from the Crystallography Open Database"}, "values": {"is_altermagnet": false, "largest_spin_moment_within_a_sphere_μB": 0.75, "best_other_order_less_best_altermagnet_meV_per_magnetic_atom": -8.3}, "ground_state": {"method": "r²SCAN+U", "program": "dft", "energy_above_hull_meV_per_atom": 0, "magnetic_order": "antiferromagnetic"}, "notes_on_the_results": {"notes": ["It isn't an altermagnet, since a translation takes one spin's atoms to the other's, which makes the two spins' bands the same at every k-point. Of the orders that were searched, the best altermagnet lies 8.3 meV per Cu higher. That compares the best order of each sort on the structure and k-points of the search's rougher runs, and so leaves out what each gains by relaxing."]}}